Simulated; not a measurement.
{"formula": "Sn4O(PO4)2", "space_group": "P2_1/c", "property": "orbital make-up of the electronic states", "method": {"name": "r²SCAN, with Löwdin's projections of the states", "program": "our DFT code", "known_error": "In our tests on 61 crystals, our DFT code and VASP agreed within 0.05 eV on a centre and 1 point on a share nine times in ten, but another choice of orbitals often changes a share by 10 to 60% of itself, and typically moves a centre by 0.1 eV, or by 0.3 for an early metal's d and 0.7 for a metal's p."}, "notes": ["Our DFT code projects the states on free atoms' orbitals, made orthogonal by Löwdin's method, and our own script averages over energy, so counts and shares are approximate.", "A shell's centre is the mean energy of the middle 80% of its filled states, over all its element's atoms, and its marks are the means around their 10% and 90% points. Its count includes its share of the bonds, so a formally empty shell has one too.", "What a shell has below the lowest energy that is counted, as in the 2s bands of N, O and F, is left out, so its count can be short.", "Energies are from the valence-band top, and states are counted down to −12 eV, or −17 for Sn 5s. A shell may have gaps between its marks, so its centre is a mean and needn't be a level. Weight in a distant band can pull a mark far out, and the centre too.", "The shares of the highest filled and the lowest empty state are means over any states that are degenerate with them. Those within 0.3 eV can differ, since a flatter band nearby can outweigh that state.", "The rest of the states lies in shells that aren't named, such as most elements' outer s, or in no orbital, as between the atoms.", "These states are calculated without spin–orbit coupling, which would split Sn 5p.", "The remaining notes are on the crystal's structure and ground state.", "The gap in r²SCAN is typically 20 to 30% too narrow, by our tests."], "structure": {"cell": {"a": 7.432, "b": 9.544, "c": 14.729, "beta": 110.93}, "sites": [["Sn", "4e", 0.1021, 0.178, 0.3992], ["Sn", "4e", 0.166, 0.1228, 0.6712], ["Sn", "4e", 0.3455, 0.0222, 0.1187], ["Sn", "4e", 0.3566, 0.6647, 0.9048], ["P", "4e", 0.0718, 0.5735, 0.3375], ["P", "4e", 0.4044, 0.6611, 0.146], ["O", "4e", 0.02, 0.188, 0.2429], ["O", "4e", 0.0832, 0.5159, 0.6447], ["O", "4e", 0.1151, 0.5402, 0.8846], ["O", "4e", 0.1876, 0.6578, 0.4289], ["O", "4e", 0.1934, 0.6101, 0.1239], ["O", "4e", 0.206, 0.0225, 0.8063], ["O", "4e", 0.4214, 0.6831, 0.6697], ["O", "4e", 0.4639, 0.0749, 0.269], ["O", "4e", 0.4638, 0.6265, 0.0582]], "relaxed_in": "r²SCAN", "starting_structure": "a calculated one from the Materials Project"}, "values": {"filled_shells": {"Sn 5s": {"electrons_per_atom": 1.6, "centre_eV": -3.66, "lower_mark_eV": -8.4, "upper_mark_eV": -0.3}, "Sn 5p": {"electrons_per_atom": 1.1, "centre_eV": -3.24, "lower_mark_eV": -7.2, "upper_mark_eV": -0.4}, "P 3p": {"electrons_per_atom": 1.1, "centre_eV": -6.21, "lower_mark_eV": -7.9, "upper_mark_eV": -3.7}, "O 2p": {"electrons_per_atom": 5.0, "centre_eV": -3.93, "lower_mark_eV": -7.7, "upper_mark_eV": -1.7}}, "shares_within_0.3_eV_of_the_valence_band_top_percent": {"Sn 5s": 41, "O 2p": 36, "Sn 5p": 20, "P 3p": 1, "the rest": 2}, "shares_within_0.3_eV_of_the_conduction_band_bottom_percent": {"Sn 5p": 71, "O 2p": 9, "Sn 5s": 5, "P 3p": 1, "the rest": 15}, "shares_of_the_highest_filled_state_percent": {"Sn 5s": 40, "O 2p": 38, "Sn 5p": 19, "the rest": 2}, "shares_of_the_lowest_empty_state_percent": {"Sn 5p": 70, "O 2p": 9, "Sn 5s": 4, "P 3p": 1, "the rest": 17}}, "ground_state": {"method": "r²SCAN", "program": "our DFT code", "energy_above_hull_meV_per_atom": 2, "magnetic_order": "none"}, "run_times": {"this_property": ["Our DFT code, r²SCAN single point with density of states (60 atoms, 36 k-points, 192-point k-mesh for the density of states): 4.8 min on 16 vCPUs (AMD EPYC)."]}}